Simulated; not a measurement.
{"formula": "NbN2F5", "space_group": "Imm2", "property": "electronic permittivity and Born charges", "method": {"name": "HSE06 perturbation theory, with the ions held, on the structure from r²SCAN+rVV10", "program": "dft", "known_error": "In our tests of HSE06 on 19 crystals without moments, the electronic permittivity was typically 2% from the measured one, and at worst 35% too low."}, "notes": ["The indices and the reflectance, at normal incidence, hold well below the gap and above the vibrations, and the polarisability is by Clausius and Mossotti's relation. A single permittivity is a mean over directions, and the single index and the reflectance follow from the mean electronic permittivity. The principal indices are listed lowest first, and the birefringence is their spread.", "Tensors have x along a and y in the plane of a and b, and a Born tensor is that of the atom at its site's listed position, with a row for each direction of the field. An element's sites are numbered in the structure's order.", "The structure's stability wasn't tested in HSE06.", "The remaining notes are on the crystal's structure and ground state.", "The gap of a halide in r²SCAN+rVV10 is typically 25 to 35% too narrow, by our tests."], "values": {"electronic_permittivity": 2.03, "refractive_index": 1.42, "principal_refractive_indices": [1.399, 1.414, 1.459], "birefringence": 0.06, "reflectance_below_the_gap": 0.031, "electronic_polarisability_Å3_per_formula_unit": 7.81, "electronic_permittivity_tensor": [[2.13, 0, 0], [0, 2.0, 0], [0, 0, 1.96]], "born_charges_e": [{"site": "Nb", "mean": 5.03, "tensor": [[5.17, 0, 0], [0, 4.86, 0], [0, 0, 5.05]]}, {"site": "N", "mean": 0.01, "tensor": [[-0.03, 0, -0.02], [0, 0.05, 0], [0, 0, 0.01]]}, {"site": "F1", "mean": -1.2, "tensor": [[-0.47, 0, 0], [0, -0.38, 0], [0, 0, -2.76]]}, {"site": "F2", "mean": -0.96, "tensor": [[-1.16, -0.63, 0.18], [-0.63, -1.14, 0.2], [0.1, 0.11, -0.57]]}]}, "structure": {"cell": {"a": 7.185, "b": 8.498, "c": 4.198}, "sites": [["Nb", "2a", 0, 0, 0], ["N", "4c", 0.4239, 0, 0.4026], ["F", "2a", 0, 0, 0.4517], ["F", "8e", 0.1786, 0.152, 0.912]], "relaxed_in": "r²SCAN+rVV10", "starting_structure": "a calculated one from the Alexandria database"}, "ground_state": {"method": "r²SCAN+rVV10", "program": "dft", "energy_above_hull_meV_per_atom": 61, "magnetic_order": "none"}, "run_times": {"this_property": ["HSE06 single point (8 atoms, 24 k-points): 11 s on 16 vCPUs (Intel Xeon).", "HSE06 DFPT permittivity and Born charges with their ground state (8 atoms, 24 k-points, further k-points of its own for the field's response): 24 s on 16 vCPUs (Intel Xeon).", "Together these used 9.3 vCPU-minutes."]}}